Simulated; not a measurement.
{"formula": "Ba3Hf2TiO9", "space_group": "P-3m1", "property": "electric field gradients and quadrupole couplings", "method": {"name": "r²SCAN", "program": "dft", "known_error": "In our tests on 74 crystals, 83 quadrupole couplings of various elements lay typically 10% from the measured ones, and within 25% four times in five, though small ones can be far off."}, "notes": ["The gradients are for atoms at rest. Vzz is the tensor's principal value of largest size. A coupling is the size of eQVzz/h, for the isotope's tabulated quadrupole moment Q (Stone, IAEA, INDC(NDS)-0833, 2021). A site's number counts its element's sites in the structure's order.", "Spin–orbit coupling is left out, which can move the gradients at and beside Hf. In our tests it moved some heavy elements' by next to nothing, and Bi's in Bi₂Se₃ by over half.", "The remaining notes are on the crystal's structure and ground state.", "In a wide-gap oxide of Ti, V, Nb, Ta, Mo or W, the gap in r²SCAN is typically 0 to 15% below the measured edge of absorption, by our tests."], "values": {"sites": {"Ba1": {"Vzz_1e21_V_per_m2": -1.06, "asymmetry": 0.0, "isotope": "137Ba", "quadrupole_coupling_size_MHz": 6.02, "highest_NQR_line_MHz": 3.01}, "Ba2": {"Vzz_1e21_V_per_m2": 0.7, "asymmetry": 0.0, "isotope": "137Ba", "quadrupole_coupling_size_MHz": 3.97, "highest_NQR_line_MHz": 1.98}, "Hf": {"Vzz_1e21_V_per_m2": -0.77, "asymmetry": 0.0, "isotope": "177Hf", "quadrupole_coupling_size_MHz": 62.8, "highest_NQR_line_MHz": 13.5}, "Ti": {"Vzz_1e21_V_per_m2": 0.2, "asymmetry": 0.0, "Vzz_axis": "along c", "isotope": "49Ti", "quadrupole_coupling_size_MHz": 1.22, "highest_NQR_line_MHz": 0.261}, "O1": {"Vzz_1e21_V_per_m2": 0.32, "asymmetry": 0.61, "isotope": "17O", "quadrupole_coupling_size_MHz": 0.2, "highest_NQR_line_MHz": 0.056}, "O2": {"Vzz_1e21_V_per_m2": 1.27, "asymmetry": 0.02, "isotope": "17O", "quadrupole_coupling_size_MHz": 0.784, "highest_NQR_line_MHz": 0.235}}}, "structure": {"cell": {"a": 5.816, "c": 7.128}, "sites": [["Ba", "1a", 0, 0, 0], ["Ba", "2d", "1/3", "2/3", 0.3363], ["Hf", "2d", "1/3", "2/3", 0.8284], ["Ti", "1b", 0, 0, 0.5], ["O", "3e", 0.5, 0, 0], ["O", "6i", 0.162, 0.838, 0.6606]], "relaxed_in": "r²SCAN", "starting_structure": "a calculated one from the Alexandria database"}, "ground_state": {"method": "r²SCAN", "program": "dft", "energy_above_hull_meV_per_atom": 5, "magnetic_order": "none"}, "run_times": {"this_property": ["r²SCAN single point with electric field gradients (15 atoms, 243 k-points): 24 s on 4 vCPUs (AMD EPYC)."]}}